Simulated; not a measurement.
{"formula": "Sn2SiSe4", "space_group": "P2_1/m", "property": "band gap under pressure", "method": {"name": "r²SCAN+rVV10, from cells of slightly less and more volume with the shape and atoms relaxed, at 0 K", "program": "dft", "known_error": "In our tests of r²SCAN on nine mostly stiff crystals without moments, the gap's dE/d ln V was on average 1.0 eV from the measured one and its dE/dP 7 meV per GPa, though a soft crystal's error per GPa can be many times that."}, "notes": ["Its molecules, chains or layers are only weakly bound to one another, so the modulus, and any slope per GPa, is rough.", "The slopes leave out spin–orbit coupling, which can change them."], "caution": "Some of these results are doubtful; see the notes after them.", "values": {"gap_slope_with_pressure_meV_per_GPa": -175, "gap_slope_with_log_volume_eV": 3.64, "least_direct_gap_slope_with_log_volume_eV": 0.49, "hydrostatic_bulk_modulus_GPa": 20.8}, "structure": {"cell": {"a": 6.848, "b": 6.784, "c": 8.562, "beta": 107.53}, "sites": [["Sn", "2e", 0.2137, 0.25, 0.4345], ["Sn", "2e", 0.2822, 0.25, 0.9388], ["Si", "2e", 0.6984, 0.25, 0.2866], ["Se", "2e", 0.8733, 0.25, 0.5577], ["Se", "2e", 0.9237, 0.25, 0.139], ["Se", "4f", 0.4752, 0.5049, 0.2152]], "relaxed_in": "r²SCAN+rVV10", "starting_structure": "a calculated one from the Alexandria database"}, "ground_state": {"method": "r²SCAN+rVV10", "program": "dft", "energy_above_hull_meV_per_atom": 43, "band_gap_eV": 1.05, "band_gap_with_spin_orbit_eV": 1.01, "magnetic_order": "none"}, "notes_on_the_results": {"notes": ["With 2% less and more volume (steps of 0.02 in ln V), and the shape and atoms relaxed, the pressure changes by +0.45 and −0.38 GPa, which is a bulk modulus of 20.8 GPa. Each 1% of volume changes a by 0.32%, b by 0.19% and c by 0.49%, and the angles too.", "The r²SCAN+rVV10 gap changes by −77 meV when squeezed and by +69 meV when stretched, so dE/d ln V is 3.64 eV and dE/dP is −175.0 meV per GPa.", "The least direct gap changes by −8 meV when squeezed and by +12 meV when stretched, so its dE/d ln V is 0.49 eV and its dE/dP is −23.6 meV per GPa.", "A small strain leads to a lower energy, so the structure may be unstable, and these results are for it with its symmetry kept.", "A slope of under 1 eV in the volume is within the method's error, so even its sign is unsure.", "The remaining notes are on the crystal's structure and ground state.", "Another structure of this formula, one built by analogy with a form of Pb₂SiSe₄, in space group P2_1/c, lies 39 meV per atom below the crystal.", "At its size, the gap in r²SCAN+rVV10 is typically 20 to 40% too narrow, by our tests, and can be under half the real one."]}, "run_times": {"this_property": ["r²SCAN+rVV10 relaxation in a fixed cell, 9 runs (14 atoms, 96 k-points): from 12 s (1 step) to 91 s (7 steps) on 16 vCPUs (Intel Xeon), summing to 6.3 min.", "r²SCAN+rVV10 single point with band energies, 3 runs (14 atoms, 24 k-points, bands at 53 k-points): 13 to 22 s each on 16 vCPUs (Intel Xeon), summing to 50 s.", "Together these used 1.9 vCPU-hours."]}}